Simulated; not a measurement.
{"formula": "Na3WO4Cl", "space_group": "P4/nmm", "property": "relaxed structure and ground state", "method": {"name": "HSEsol", "program": "dft", "in_general": "The crystal is relaxed with density functional theory in a plane-wave PAW code, using HSEsol, a hybrid of PBEsol with a quarter of exact exchange at short range, with spin. DFT starts from a learned potential's guess (PET-MAD or PET-OMat) where that lies near the starting structure, and from the starting structure too where the guess goes far. A few collinear magnetic orders are tried wherever a moment survives, and the relaxation keeps the starting symmetry unless such an order lowers it. All this is at 0 K, for perfectly ordered crystals, without zero-point energy, spin–orbit coupling, a Hubbard U or long-range dispersion forces. Here r²SCAN relaxes each crystal first and searches its magnetic orders. HSEsol then relaxes it again on a coarser k-mesh, and its energy is corrected to the usual mesh by the change that r²SCAN shows between the two. In HSE06, where we tested it, that leaves an error of about 2 meV per atom in an insulator, and up to 20 in a metal. Where both functionals give a crystal no moments and a gap of over 0.15 eV, and r²SCAN shows that the coarser mesh displaces its structure, that is corrected in the same way.", "caveats": ["HSEsol keeps HSE06's screening length, which HSE06's authors chose partly by its agreement with 13 solids' measured band gaps, and this crystal may have been among them."]}, "structure": {"origin_choice": 2, "cell": {"a": 7.444, "c": 5.296}, "sites": [["Na", "2c", 0.25, 0.25, 0.3557], ["Na", "4d", 0, 0, 0], ["W", "2b", 0.75, 0.25, 0.5], ["O", "8i", 0.25, 0.5599, 0.2995], ["Cl", "2c", 0.25, 0.25, 0.8412]], "relaxed_in": "HSEsol", "starting_structure": "a measured one from the Crystallography Open Database", "before_relaxation": {"space_group": "P4/nmm", "origin_choice": 2, "cell": {"a": 7.518, "c": 5.36}, "sites": [["Na", "2c", 0.25, 0.25, 0.3603], ["Na", "4d", 0, 0, 0], ["W", "2b", 0.75, 0.25, 0.5], ["O", "8i", 0.25, 0.5611, 0.3019], ["Cl", "2c", 0.25, 0.25, 0.8435]]}}, "values": {"volume_Å3_per_atom": 16.3, "density_g_per_cm3": 3.99, "formation_energy_eV_per_atom": -2.133, "band_gap_eV": 6.24, "least_direct_gap_eV": 6.27, "magnetic_order": "none"}, "measured": ["Measured at an unlisted temperature: a = 7.518 Å and c = 5.360 Å (Han et al., Journal of Solid State Chemistry, 2016; COD 1561544). The relaxed volume is 3.1% smaller. In the measured cell, the relaxed fractional coordinates put every atom within 0.03 Å of its measured place."], "notes_on_the_results": {"notes": ["Relaxed Na₃WO₄Cl: space group P4/nmm, 18 atoms in the primitive cell, 16.30 Å³ per atom, 3.99 g/cm³", "Neighbours: Na1 has 4 O at 2.33 Å and 2 Cl at 2.57 and 2.72 Å [NaO₄Cl₂ octahedron, angles 83 to 97°]. Na2 has 4 O at 2.49 Å and 2 Cl at 2.76 Å [NaO₄Cl₂ octahedron, angles 79 to 101°]. W has 4 O at 1.77 Å [WO₄ tetrahedron]. O has 1 W at 1.77 Å and 3 Na (1 at 2.33 and 2 at 2.49 Å). Cl has 6 Na (1 at 2.57, 1 at 2.72 and 4 at 2.76 Å). The shortest Na–Na distance is 3.24 Å and Na–W 3.73 Å.", "Formation energy: −2.133 eV per atom, from bcc Na (space group Im-3m), bcc W (space group Im-3m), O₂ molecules and Cl₂ molecules.", "Magnetism: no moments.", "r²SCAN had relaxed the crystal to 16.44 Å³ per atom.", "Band gap (HSEsol): 6.24 eV, indirect, from R to Γ. The least direct gap is 6.27 eV, at Γ. On this structure r²SCAN's gap is 5.37 eV, from Z to Γ, and its least direct gap is 5.39 eV."]}, "run_times": {"this_calculation": ["r²SCAN single point, 4 runs (18 atoms): from 9 s (45 k-points, spin-polarised) to 18 s (175 k-points) on 4 vCPUs, summing to 46 s.", "r²SCAN relaxation (18 atoms, 45 k-points, 4 steps): 8 s on 4 vCPUs (AMD EPYC).", "HSEsol relaxation (18 atoms, 3×3×3 k-mesh, 4 steps): 86 s on 16 vCPUs (Intel Xeon).", "r²SCAN single point with band energies (18 atoms, 45 k-points, bands at 44 k-points): 5 s on 16 vCPUs (Intel Xeon).", "r²SCAN single point with band energies (18 atoms, 45 k-points, bands at 23 k-points): 10 s on 4 vCPUs (AMD EPYC).", "HSEsol single point with band energies (18 atoms, 16 k-points, bands at 1 k-point): 20 s on 16 vCPUs (AMD EPYC).", "Together these used 34 vCPU-minutes."]}}